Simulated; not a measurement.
{"formula": "CaZrSi2O7", "space_group": "C2", "property": "surface energy and band edges", "of": {"face": "(1 1 0)", "terminations": ["half a plane of O, with O at 1.13 Å, O at 1.29 Å and Zr at 1.45 Å beneath it as cut", "half a plane of O, with O at 0.19 Å and Ca at 0.63 Å beneath it as cut"]}, "method": {"name": "r²SCAN on a slab", "program": "dft"}, "notes": ["The cut leaves half of one plane on each side, and a face that ends in a whole plane can have very different values.", "The cut breaks 9.7 Ca–O (2.28 to 2.62 Å), 5.8 Zr–O (2.08 to 2.14 Å) and 1.9 Si–O (1.63 Å) bonds per nm², for the two new faces together.", "The slab's two sides differ, so its energy and stress are their means, and any pair of numbers is in the order of the terminations.", "The slab is bare and stoichiometric. A learned potential (PET-OMat) chose its cut.", "The remaining notes are on the crystal's structure and ground state.", "The gap in r²SCAN is typically 20 to 30% too narrow, by our tests."], "caution": "Some of these results are doubtful; see the notes after them.", "structure": {"cell": {"a": 6.855, "b": 8.675, "c": 4.69, "beta": 101.52}, "sites": [["Ca", "2a", 0, 0, 0], ["Zr", "2a", 0, 0.6084, 0], ["Si", "4c", 0.2132, 0.2858, 0.4186], ["O", "2b", 0, 0.2338, 0.5], ["O", "4c", 0.1247, 0.7929, 0.2802], ["O", "4c", 0.1909, 0.4469, 0.2366], ["O", "4c", 0.235, 0.6464, 0.7872]], "relaxed_in": "r²SCAN", "starting_structure": "a measured one from the Crystallography Open Database", "slab": {"atoms": 66, "thickness_A": 15.9, "surface_cell": {"a": 5.53, "b": 9.38, "gamma": 97.1}}}, "values": {"mean_surface_energy_J_per_m2": null, "ionisation_energy_eV": null, "electron_affinity_eV": null}, "ground_state": {"method": "r²SCAN", "program": "dft", "energy_above_hull_meV_per_atom": 9, "magnetic_order": "none"}, "notes_on_the_results": {"notes": ["As cut, the slab has an electric field inside, from a polar cut or from charge that passes between its sides, and it wasn't relaxed. Another termination of this face needn't have one. Such a field tilts a slab's levels, and makes its energy depend on its thickness. So its figures are unreliable, and none is given as a value."], "on_the_method": {"known_error": "None applies, since it gives no value."}}, "run_times": {"this_property": ["The learned potential PET-OMat, first guess at the structure, which DFT may not use (11 atoms): 10 s on 4 vCPUs (AMD EPYC).", "The learned potential PET-OMat, screening and relaxations of candidate slabs, 6 runs (at most 128 atoms): from 1.8 min (1 face) to 14 min (14 faces) on 16 vCPUs, summing to 24 min.", "r²SCAN single point, 20 runs: from 10 s (66 atoms, 4 k-points, cell with vacuum) to 5.5 min (110 atoms, 40 k-points, cell with vacuum) on 16 vCPUs, summing to 24 min.", "r²SCAN single point, 3 runs: from 11 s (11 atoms, 90 k-points) to 26 s (22 atoms, 54 k-points) on 4 vCPUs (Intel Xeon), summing to 52 s.", "r²SCAN single point, 3 runs: from 14 s (11 atoms, 90 k-points) to 26 s (22 atoms, 60 k-points) on 4 vCPUs (Intel Xeon), summing to 55 s.", "r²SCAN relaxation in a fixed cell, 4 runs (6 k-points, cell with vacuum): from 34 s (66 atoms, 7 steps) to 2.5 min (110 atoms, 8 steps) on 16 vCPUs (Intel Xeon), summing to 5.8 min.", "r²SCAN single point with band energies, 2 runs (110 atoms, cell with vacuum): 2.9 min (9 k-points, bands at 16 k-points) and 5.0 min (6 k-points, bands at 17 k-points) on 16 vCPUs (Intel Xeon).", "r²SCAN single point with band energies, 2 runs (11 atoms, bands at 1 k-point): 10 s (36 k-points) and 11 s (54 k-points) on 4 vCPUs (Intel Xeon).", "HSE06 single point with band energies (11 atoms, 36 k-points, bands at 3 k-points): 7 s on 16 vCPUs (AMD EPYC).", "HSE06 single point (66 atoms, 4 k-points, cell with vacuum): 61 s on 16 vCPUs (AMD EPYC).", "Together these used 17 vCPU-hours.", "These runs were for 6 cuts of its faces together."]}}